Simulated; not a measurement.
{"defect": "interstitial H", "place": "0.8 Å into the Si from interface 1, Si(111) under SiO₂", "stack": "SiO₂ on Si(111)", "series": ["interstitial H in a stack of SiO₂ on Si(111), by its depth at interface 1, Si(111) under SiO₂"], "model": "The clean cell has 273 atoms and is 11.5 × 13.3 Å in the plane. It repeats 18 Å of Si and 12 Å of amorphous SiO₂, with no vacuum. In the plane the Si has r²SCAN's lattice constant (a = 5.444 Å). The film is one small, fully bonded network of about 2.3 g/cm³, which stands in for the glass. The channel's atoms with one, two and three bonds to O number 10, 1 and 0 at interface 1, and 10, 0 and 0 at interface 2. The cell is one of 48 networks that were annealed by switching bonds under a model of springs, with six H atoms on chosen sorts of site. The learned potential PET-MAD relaxed the lowest, and r²SCAN chose among eight for a low energy, a clean gap, a small field in the channel and a usual density. The cell was aged until 47 anneals and pushes with PET-MAD proposed nothing that r²SCAN put 0.01 eV lower. r²SCAN then relaxed its atoms and its period. A real interface has many local structures, and this is only one.", "method": "Plane-wave PAW DFT in our DFT code, with waves that fade out about a cutoff of 510 eV and end at 561, the one k-point (¼, ¼, ¼) and 0.01 eV of Gaussian smearing. The meta-GGA r²SCAN and the screened hybrid HSE06 each relaxed all the atoms, at a fixed lattice. The learned potential PET-MAD, which knows no charge, relaxed 60 starts near this site and proposed 16 forms. Rough neutral single points, and then the relaxed states' orbitals, suggested which charges could be stable with the Fermi level between about -0.2 and 1.4 eV on HSE06's scale below. No charge past ±4 was tried, nor past ±2 in a cell that differs from the clean one only by an O atom or an added H. r²SCAN relaxed the likeliest forms, and some that were built by rule, with the charge +1, 0 or −1. In each charge that it held, it also relaxed any new form among the lowest two that another learned potential found from those forms and 32 or more distortions. That search had two rounds, whose starts and forms are counted together, repeats included. The second had more and other distortions, and handed up to twice as many forms to r²SCAN. HSE06 relaxed the lowest of them and further starts, with the charge +1, 0 or −1. Each charge's lowest state was then solved again, in every functional, with a free spin and a search for lower electronic states. A charge counts only if it stays at the defect. Its periodic images are removed by this study's own solution of Komsa and Pasquarello's model, with a Gaussian charge and a fitted dipole between layers of calculated permittivity, lined up at the far atoms. As a check, HSE06 relaxed each state again in a cell of twice the area, without that search. A layer's band edges are calculated apart, in the same functional on a k-mesh, and lined up by the potential at its inner atoms. They are the bulk material's, and lack a thin layer's confinement, though a monolayer's are those of the lone sheet. A crystal's have r²SCAN's shift from spin–orbit coupling, which nothing else has, and a glass's lie in the tails of its bands. No energy has vibrations or temperature.", "known_errors": "Against 10 measured levels of dangling bonds at Si and SiC under SiO₂, HSE06 was 0.58 eV off on average (28% of the gap). That failed our check, as it did no better between like cases than predicting no change. On Si its +1/0 levels were on average 0.31 eV too low (28%), and its 0/−1 levels 0.13 eV too high (12%). On SiC those of a C adatom over a second-layer C, which may not be the measured centre, were 2.01 eV too high (62%). Against 46 measured levels of main-group defects in bulk crystals, placed in the middle of such stacks' channels, HSE06 gave a value for 43, and was 0.13 eV off on average (7% of the gap). That missed our marks, but beat predicting no change between like cases. Against 24 measured levels of transition metals placed likewise, HSE06 was 0.18 eV off on average (13% of the gap). That passed our check. Against 9 measured levels in insulators, which are less surely assigned, HSE06 gave a value for 7, and was 0.54 eV off on average (8% of the insulator's calculated gap), mostly too low. That missed our marks, but beat predicting no change between like cases. Against 36 measured valence offsets at insulators, HSE06 was 0.73 eV off on average (36% of their size), mostly too low. That missed our marks, but beat predicting no change between like cases. HSE06's isotropic hyperfine couplings were a median of 22% from 9 measured ones. That missed our marks, but beat predicting no change between like cases. This stack's HSE06 barrier for holes from Si into amorphous SiO₂, as a mean over its interfaces, is 0.90 eV (20%) under the median of 4 laboratories' measurements. This stack's HSE06 barrier for electrons from the valence edge of Si into amorphous SiO₂, as a mean over its interfaces, is 0.34 eV (8%) under the median of 2 laboratories' measurements. A 4×4 k-mesh moved r²SCAN's formation energies of seven defects by up to 0.03 eV (about 1%) in a stack on Si that is 12 Å wide, and a Si vacancy's by 0.18 eV (about 5%) in one of 11 Å. The search for forms had one round unless the method says two, and it can miss a lower one, above all in a glass. After one round, a harder search put some charge over 0.1 eV lower in r²SCAN in 18 of 70 random defects, by 0.55 eV on average (19% of those formation energies) and up to 1.3. After two, a third round did so in 8 of 50 others, by 0.47 eV on average (23% of those formation energies) and up to 1.0. A state with fewer than two unpaired electrons had our DFT code's light search for lower electronic states, and its standard one lowered none of 180 such states. In 139 defects, VASP's r²SCAN levels on the same structures differed by 0.02 eV on average (0.8% of the first layer's HSE06 gap).", "notes": ["In charge −1 it lies 3.3 Å into the Si from interface 1, Si(111) under SiO₂."], "conventions": "Edges, levels and orbitals count from each functional's own valence edge of Si, where that layer comes nearest to the defect. A formation energy has the Fermi level there, and exchanges atoms with H₂ molecules. Atoms keep their numbers in the clean stack. The near atoms' places count from the defect's centre, with z across the layers. Each is at its periodic image nearest that, so a bond may cross the cell's edge. An IAO charge is an atom's charge in our DFT code's intrinsic atomic orbitals. A distortion includes any shift of whole layers against each other, which so small a cell can exaggerate.", "band_edges_eV": {"HSE06": {"Si": {"valence": 0.0, "conduction": 1.13}, "amorphous SiO₂": {"valence": -3.5, "conduction": 3.97}}, "HISS": {"Si": {"valence": 0.0, "conduction": 1.41}, "amorphous SiO₂": {"valence": -4.0, "conduction": 4.55}}, "TASK": {"Si": {"valence": 0.0, "conduction": 1.0}, "amorphous SiO₂": {"valence": -3.27, "conduction": 5.23}}, "r²SCAN": {"Si": {"valence": 0.0, "conduction": 0.76}, "amorphous SiO₂": {"valence": -2.93, "conduction": 3.43}}, "G₀W₀ from HSE06, in the bulk crystal, on HSE06's scale, with no like correction to the defect's levels": {"known_error": "G₀W₀'s edges aren't shown to be better than the hybrids'. It has no vertex terms or vibrations, its gap of Si is 1.41 eV, or 26% over the 1.12 measured at room temperature, and a start from r²SCAN made seven crystals' gaps 6 to 15% narrower.", "Si": {"valence": -0.55, "conduction": 0.86}}}, "lowest held charges as the Fermi level rises through the gap of Si": {"HSE06": ["+1", "−1"], "HISS": ["+1", "−1"], "TASK": ["+1", "−1"], "r²SCAN": ["+1", "−1"]}, "charge_transition_levels": [{"charges": "+1/0", "eV": {"HSE06": 1.06, "HISS": 1.28, "TASK": 0.85, "r²SCAN": 0.75}, "against Si": {"in the gap": ["HSE06", "HISS", "TASK", "r²SCAN"]}, "in_HSE06": {"both_charges_can_be_the_lowest": false, "mass_weighted_distortion_angstrom_root_u": 2.2, "from the edges of Si, eV": {"over_valence": 1.06, "under_conduction": 0.07}, "from the edges of amorphous SiO₂, eV": {"over_valence": 4.56, "under_conduction": 2.92}, "at the fixed atoms of charge 0": {"vertical_level_eV": 0.78, "relaxation_energy_eV": 0.28}, "eV in a cell of twice the area": 1.06}}, {"charges": "+1/−1", "eV": {"HSE06": 0.93, "HISS": 1.2, "TASK": 0.79, "r²SCAN": 0.69}, "against Si": {"in the gap": ["HSE06", "HISS", "TASK", "r²SCAN"]}, "in_HSE06": {"both_charges_can_be_the_lowest": true, "mass_weighted_distortion_angstrom_root_u": 5.6, "note": "The two charges differ in their bonds, so the distortion and any relaxation energy include that rebonding, which may have a barrier.", "from the edges of Si, eV": {"over_valence": 0.93, "under_conduction": 0.2}, "from the edges of amorphous SiO₂, eV": {"over_valence": 4.43, "under_conduction": 3.05}, "eV in a cell of twice the area": 0.91}}, {"charges": "0/−1", "eV": {"HSE06": 0.79, "HISS": 1.13, "TASK": 0.73, "r²SCAN": 0.63}, "against Si": {"in the gap": ["HSE06", "HISS", "TASK", "r²SCAN"]}, "in_HSE06": {"both_charges_can_be_the_lowest": false, "mass_weighted_distortion_angstrom_root_u": 6.7, "note": "The two charges differ in their bonds, so the distortion and any relaxation energy include that rebonding, which may have a barrier.", "from the edges of Si, eV": {"over_valence": 0.79, "under_conduction": 0.33}, "from the edges of amorphous SiO₂, eV": {"over_valence": 4.29, "under_conduction": 3.18}, "at the fixed atoms of charge −1": {"vertical_level_eV": 0.4, "relaxation_energy_eV": 0.39}, "eV in a cell of twice the area": 0.76}}], "U = E(q+1) + E(q−1) − 2E(q), in eV, by q": {"0": {"HSE06": -0.26, "HISS": -0.15, "TASK": -0.12, "r²SCAN": -0.13}}, "charge_states": [{"charge": "+1", "formation_energy_eV": {"HSE06": 0.57, "HISS": 0.39, "r²SCAN": 0.78}, "in_HSE06": {"net_spin_moment_mu_B": 0, "atoms": [{"atom": "H274", "bonds_angstrom": {"Si127": 1.606, "Si138": 1.629}, "bond_angles_degrees": [154.6], "iao_charge": -0.14}, {"atom": "Si127", "bonds_angstrom": {"H274": 1.606, "Si115": 2.355, "Si136": 2.357, "Si140": 2.364}, "bond_angles_degrees": [96.1, 100.6, 111.1, 112.1, 112.1, 122.7], "iao_charge": 0.11, "iao_charge_in_the_clean_stack": -0.14}, {"atom": "Si138", "bonds_angstrom": {"O217": 1.619, "H274": 1.629, "Si126": 2.309, "Si131": 2.347}, "bond_angles_degrees": [99.0, 101.6, 107.5, 108.3, 118.0, 119.7], "iao_charge": 0.81, "iao_charge_in_the_clean_stack": 0.59}], "new_bonds_angstrom": {"Si127–H274": 1.61, "Si138–H274": 1.63}, "broken_bonds_angstrom": {"Si127–Si138": 3.16}, "largest_move_of_a_host_atom_angstrom": {"within 5 Å": 0.39, "beyond": 0.21}, "included_correction_for_periodic_images_eV": 0.07, "near_atoms_angstrom": {"H274": [-0.06, -0.01, -0.15], "Si138": [0.0, 1.61, -0.01], "Si127": [-0.01, -1.4, -0.95], "O217": [0.13, 1.72, 1.6], "Si140": [-2.07, -2.23, -0.13], "Si136": [2.07, -2.24, -0.23], "Si131": [-1.99, 2.26, -1.07], "Si126": [2.0, 2.31, -0.94], "O192": [-2.16, -1.93, 1.47], "O240": [2.44, -1.99, 1.35], "Si115": [-0.04, -1.08, -3.28], "O213": [-0.1, -1.98, 3.06], "O244": [3.44, 0.54, 1.44], "Si134": [3.77, 0.98, -0.12], "Si181": [3.1, -0.82, 2.27], "Si137": [-3.81, 1.18, -0.08], "O243": [2.02, -0.52, 3.42]}}, "change of HSE06's formation energy in a cell of twice the area, eV": 0.0, "higher_forms_without_the_electronic_search": {"r²SCAN": [{"eV_higher": 0.04, "net_spin_moment_mu_B": 0, "new_bonds_angstrom": {"Si131–H274": 1.6, "Si138–H274": 1.62}, "broken_bonds_angstrom": {"Si131–Si138": 3.19}}, {"eV_higher": 0.23, "net_spin_moment_mu_B": 0, "new_bonds_angstrom": {"Si115–H274": 1.65, "Si127–H274": 1.6}, "broken_bonds_angstrom": {"Si115–Si127": 3.23}}, {"eV_higher": 0.27, "net_spin_moment_mu_B": 0, "new_bonds_angstrom": {"Si107–H274": 1.6, "Si115–H274": 1.59}, "broken_bonds_angstrom": {"Si107–Si115": 3.17}}, {"eV_higher": 0.3, "net_spin_moment_mu_B": 0, "new_bonds_angstrom": {"Si98–H274": 1.6, "Si115–H274": 1.59}, "broken_bonds_angstrom": {"Si98–Si115": 3.15}}]}}, {"charge": "0", "formation_energy_eV": {"HSE06": 1.63, "HISS": 1.67, "r²SCAN": 1.54}, "in_HSE06": {"net_spin_moment_mu_B": 1, "atoms": [{"atom": "H274", "bonds_angstrom": {"Si138": 1.535}, "iao_charge": -0.13}, {"atom": "Si127", "bonds_angstrom": {"Si115": 2.309, "Si140": 2.32, "Si136": 2.327}, "bond_angles_degrees": [113.3, 114.7, 124.4], "iao_charge": -0.12, "iao_charge_in_the_clean_stack": -0.14}, {"atom": "Si138", "bonds_angstrom": {"H274": 1.535, "O217": 1.633, "Si126": 2.316, "Si131": 2.364}, "bond_angles_degrees": [104.7, 105.1, 105.3, 109.6, 112.9, 118.8], "iao_charge": 0.7, "iao_charge_in_the_clean_stack": 0.59}], "new_bonds_angstrom": {"Si138–H274": 1.54}, "broken_bonds_angstrom": {"Si127–Si138": 3.28}, "largest_move_of_a_host_atom_angstrom": {"within 5 Å": 0.56, "beyond": 0.36}, "hirshfeld_spins": {"Si127": 0.33, "Si138": 0.1}, "hyperfine_couplings_MHz": [{"atom": "Si138", "isotope": "Si-29", "isotropic": -236.1, "principal_values": [-263.6, -223.4, -221.3]}, {"atom": "Si127", "isotope": "Si-29", "isotropic": -108.9, "principal_values": [-208.6, -59.3, -58.6]}, {"atom": "Si107", "isotope": "Si-29", "isotropic": -50.9, "principal_values": [-54.9, -50.4, -47.4]}, {"atom": "H274", "isotope": "H-1", "isotropic": -18.5, "principal_values": [-32.4, -32.0, 8.8]}], "localised_orbitals": [{"eV": 0.87, "spin": "up", "filling": 1.0, "share_on_the_near_atoms": 0.6, "largest_shares": {"Si127": 0.28, "H274": 0.1, "Si138": 0.06}}], "included_correction_for_periodic_images_eV": 0.0, "near_atoms_angstrom": {"H274": [0.0, 0.0, 0.0], "Si138": [0.04, 1.53, 0.08], "Si127": [-0.03, -1.55, -1.03], "O217": [0.2, 1.87, 1.67], "Si136": [2.05, -2.25, -0.25], "Si140": [-2.06, -2.26, -0.16], "Si131": [-1.92, 2.24, -1.04], "Si126": [1.97, 2.32, -0.92], "O192": [-2.16, -1.94, 1.45], "O240": [2.41, -1.96, 1.34], "Si115": [-0.05, -1.11, -3.3], "O213": [-0.11, -1.96, 3.06], "O244": [3.45, 0.55, 1.44], "Si134": [3.76, 0.99, -0.13], "Si181": [3.08, -0.8, 2.25], "Si137": [-3.77, 1.18, -0.09], "O243": [2.01, -0.49, 3.41]}}, "change of HSE06's formation energy in a cell of twice the area, eV": 0.0, "higher_forms_without_the_electronic_search": {"HSE06": [{"eV_higher": 0.26, "net_spin_moment_mu_B": 1, "new_bonds_angstrom": {"Si115–H274": 1.64}}], "r²SCAN": [{"eV_higher": 0.1, "net_spin_moment_mu_B": 1, "new_bonds_angstrom": {"Si115–H274": 1.65, "Si127–H274": 1.71}, "broken_bonds_angstrom": {"Si115–Si127": 3.36}}, {"eV_higher": 0.16, "net_spin_moment_mu_B": 1, "new_bonds_angstrom": {"Si98–H274": 1.59, "Si115–H274": 1.67}, "broken_bonds_angstrom": {"Si98–Si115": 3.26}}, {"eV_higher": 0.2, "net_spin_moment_mu_B": 1, "new_bonds_angstrom": {"Si131–H274": 1.63}}, {"eV_higher": 0.23, "net_spin_moment_mu_B": 1, "new_bonds_angstrom": {"Si127–H274": 1.64}}, {"eV_higher": 0.28, "net_spin_moment_mu_B": 1, "new_bonds_angstrom": {"Si115–H274": 1.62}}]}}, {"charge": "−1", "formation_energy_eV": {"HSE06": 2.42, "HISS": 2.8, "r²SCAN": 2.16}, "in_HSE06": {"net_spin_moment_mu_B": 0, "atoms": [{"atom": "H274", "bonds_angstrom": {"Si115": 1.683}, "iao_charge": -0.24}], "new_bonds_angstrom": {"Si115–H274": 1.68}, "largest_move_of_a_host_atom_angstrom": {"within 5 Å": 0.37, "beyond": 0.08}, "localised_orbitals": [{"eV": 0.47, "spin": "both", "filling": 1.0, "share_on_the_near_atoms": 0.61, "largest_shares": {"Si107": 0.18, "H274": 0.14, "Si115": 0.07, "Si98": 0.04}}], "included_correction_for_periodic_images_eV": 0.06, "near_atoms_angstrom": {"Si138": [-0.01, 1.21, -0.06], "Si127": [-0.02, -1.08, -0.69], "O217": [0.11, 1.51, 1.58], "H274": [-0.02, 0.87, -2.46], "Si136": [1.99, -2.18, -0.21], "Si140": [-2.03, -2.17, -0.09], "Si126": [1.9, 2.25, -0.92], "Si115": [-0.06, -0.72, -3.02], "Si131": [-1.92, 2.2, -1.06], "O192": [-2.26, -1.96, 1.53], "O240": [2.51, -2.02, 1.37], "O213": [-0.1, -1.97, 3.04], "O244": [3.46, 0.53, 1.43], "Si134": [3.74, 1.0, -0.15], "Si181": [3.14, -0.83, 2.25], "Si137": [-3.82, 1.2, -0.14], "O243": [2.06, -0.55, 3.42]}}, "change of HSE06's formation energy in a cell of twice the area, eV": -0.04, "higher_forms_without_the_electronic_search": {"r²SCAN": [{"eV_higher": 0.08, "net_spin_moment_mu_B": 0, "new_bonds_angstrom": {"Si114–H274": 1.7}}, {"eV_higher": 0.15, "net_spin_moment_mu_B": 0, "new_bonds_angstrom": {"Si97–H274": 1.65}}, {"eV_higher": 0.18, "net_spin_moment_mu_B": 0, "new_bonds_angstrom": {"Si119–H274": 1.76}}]}}], "agreement_of_the_functionals": {"formation_energies_of_one_sign": "3 of 3"}, "run_times": ["r²SCAN relaxation in our DFT code, 25 runs (273 to 274 atoms): 68 to 975 s each on 16 vCPUs (AMD EPYC, Intel Xeon, Intel Xeon 6975P-C).", "search of the defect's forms with the learned potential PET-MAD, 2 runs (274 atoms): 369 to 618 s each on 16 vCPUs (AMD EPYC).", "r²SCAN single point with a search for lower states in our DFT code, 6 runs (273 to 274 atoms): 149 to 447 s each on 16 vCPUs (AMD EPYC, Intel Xeon).", "r²SCAN rough single points on the proposed forms in our DFT code, 4 runs (274 atoms): 118 to 139 s each on 16 vCPUs (AMD EPYC 9755, Intel Xeon, Intel Xeon 6975P-C).", "relaxations with a learned potential, and not DFT, 6 runs (274 atoms): 6 to 19 s each on one shared H100.", "HSE06 relaxation in our DFT code, 5 runs (273 to 274 atoms): 340 to 2,145 s each on 16 vCPUs (AMD EPYC, AMD EPYC 9755, Intel Xeon, Intel Xeon 6975P-C).", "HSE06 single point with a search for lower states in our DFT code (273 atoms): 35 s on one H200.", "HSE06 single point with a search for lower states in our DFT code, 3 runs (274 atoms): 618 to 1,996 s each on 32 vCPUs (AMD EPYC, Intel Xeon).", "HISS single point with a search for lower states in our DFT code, 3 runs (274 atoms): 50 to 52 s each on one H100.", "HISS single point with a search for lower states in our DFT code (273 atoms): 85 s on one H200.", "TASK single point with a search for lower states in our DFT code, 3 runs (274 atoms): 12 to 15 s each on one H100.", "TASK single point with a search for lower states in our DFT code (273 atoms): 125 s on 16 vCPUs (AMD EPYC).", "HSE06 single point with a search for lower states in our DFT code, 2 runs (274 atoms): 36 to 37 s each on one H100.", "r²SCAN relaxation in our DFT code (273 atoms): 12 s on one H100.", "HSE06 relaxation in our DFT code (546 atoms): 43 s on one H200.", "HSE06 relaxation in our DFT code, 3 runs (547 atoms): 39 to 101 s each on one H100."]}